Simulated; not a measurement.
{"formula": "FeBr2", "space_group": "P-3m1", "property": "relaxed structure and ground state", "method": {"name": "optB88-vdW", "program": "VASP 6.6.1", "in_general": "The crystal is relaxed with density functional theory in VASP, a plane-wave PAW code, using optB88-vdW, a nonlocal van der Waals functional, with spin. DFT starts from a learned potential's guess (PET-MAD or PET-OMat) where that lies near the starting structure, and from the starting structure too where the guess goes far. A few collinear magnetic orders are tried wherever a moment survives, and the relaxation keeps the starting symmetry unless such an order lowers it. All this is at 0 K, for perfectly ordered crystals, without zero-point energy, spin–orbit coupling or a Hubbard U. VASP gives the energies, forces and stresses, and our own optimiser moves the atoms and the cell, with the stress corrected for the finite cutoff.", "caveats": ["This functional's exchange is a GGA's, which makes a magnetic insulator's gap far too narrow, or closes it. In our test rev-vdW-DF2 gave NiCl₂ 1.0 eV, where HSE06 gave 4.2.", "The ground state's runs didn't search the filling of the open d or f shell, so a state of lower energy, perhaps with a gap, may have been missed."]}, "notes": ["This functional's exchange is a GGA's, which makes a magnetic insulator's gap far too narrow, or closes it. In our test rev-vdW-DF2 gave NiCl₂ 1.0 eV, where HSE06 gave 4.2."], "values": {"volume_Å3_per_atom": 24.62, "density_g_per_cm3": 4.85, "formation_energy_eV_per_atom": -0.46, "band_gap_eV": 0.0, "magnetic_order": "antiferromagnetic", "net_spin_moment_μB_per_formula_unit": 0.0, "largest_atomic_spin_moment_μB": 3.46}, "structure": {"cell": {"a": 3.712, "c": 6.19}, "sites": [["Fe", "1a", 0, 0, 0], ["Br", "2d", "1/3", "2/3", 0.2433]], "relaxed_in": "optB88-vdW", "starting_structure": "a measured one from the Crystallography Open Database", "before_relaxation": {"space_group": "P-3m1", "cell": {"a": 3.776, "c": 6.227}, "sites": [["Fe", "1a", 0, 0, 0], ["Br", "2d", "1/3", "2/3", 0.2381]]}}, "measured": ["Measured at an unlisted temperature: a = 3.776 Å and c = 6.227 Å (Zeitschrift für Kristallographie - New Crystal Structures 216, 510, 2001; COD 8101148). The relaxed volume is 3.9% smaller. In the measured cell, the relaxed fractional coordinates put every atom within 0.04 Å of its measured place."], "notes_on_the_results": {"notes": ["Relaxed FeBr₂: space group P-3m1, 3 atoms in the primitive cell, 24.62 Å³ per atom, 4.85 g/cm³", "Neighbours: Fe has 6 Br at 2.62 Å [FeBr₆ octahedron]. Br has 3 Fe at 2.62 Å. The shortest Fe–Fe distance is 3.71 Å.", "The strongest bonds, judged by their lengths, form layers, and the shortest contact between those is Br–Br at 3.83 Å.", "DFT ends in this structure both from the starting structure and from a learned potential's guess.", "Formation energy: −0.460 eV per atom, from ferromagnetic bcc Fe (space group Im-3m) and solid Br₂ (space group Cmce).", "Magnetism: antiferromagnetic, with no net moment. Spins are parallel out to 3.71 Å, and opposed in all of the Fe–Fe pairs at 6.19 Å and in none at 6.43 Å. The spins form alternating (001) layers, 6.2 Å apart. The moments within atomic spheres, whose radii are about 0.4 of each atom's shortest bond and so grow with it, are Fe ±3.46, Br ±0.16 μB.", "This is the lowest state found from nine collinear starts. On the structure relaxed from parallel spins, rougher runs with fewer k-points give the states these energies in meV per Fe, by the share of Fe–Fe pairs that are opposed: this order (none at 3.71 Å and all at 6.23 Å), −7.3; none at 3.71 Å and half at 6.23 Å, −3.7; parallel, 0; 1/3 at 3.71 Å and all at 6.23 Å, +29. With each relaxed and with the full k-points, this state lies 7.6 meV per Fe below parallel spins. The list leaves out further states, from +54 up.", "The Fe ions lie on a symmetry axis with their d level partly filled, and no run started from a Jahn–Teller distortion that alternates from ion to ion. So optB88-vdW could have missed a gap that needs such a distortion, or an order of the orbitals or charges.", "Band gap (optB88-vdW): none, so it is a metal. The density of states at the Fermi level, averaged over about 0.1 eV, is 0.84 per eV per atom."]}, "run_times": {"this_calculation": ["VASP, optB88-vdW single point, 16 runs (light settings): from 15 s (3 atoms, 240 k-points) to 10 min (6 atoms, 72 k-points, spin-polarised) on 16 vCPUs, summing to 34 min.", "The learned potential PET-OMat, finite-difference Hessian to precondition DFT's relaxation, 8 runs: from 7 s to 10 s (both of those: 3 atoms) on 4 vCPUs (Intel Xeon), summing to 69 s.", "VASP, optB88-vdW relaxation, 9 runs: from 51 s (3 atoms, 196 k-points, 3 steps) to 7.2 min (3 atoms, 1,764 k-points, spin-polarised, 3 steps) on 16 vCPUs, summing to 30 min.", "VASP, optB88-vdW single point with band energies (6 atoms, 980 k-points, bands at 116 k-points, spin-polarised): 3.7 min on 16 vCPUs (AMD EPYC).", "Together these used 18 vCPU-hours."]}}